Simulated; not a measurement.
{"formula": "SnSb4Te7", "space_group": "P-3m1", "property": "spin–orbit splittings at the band edges", "method": {"name": "r²SCAN with spin–orbit coupling", "program": "dft", "known_error": "In our tests on 11 semiconductors with no atom heavier than tellurium, r²SCAN's split-off energies were typically 5% under the measured ones (in Carrier and Wei, arXiv:cond-mat/0403409), while its gaps are usually too narrow, and its spin splittings have had only one test against measurement (Sakano et al., arXiv:1205.3005)."}, "notes": ["The bands, and so the gap, were made self-consistent with spin–orbit coupling, with no atom moved.", "The crystal has an inversion, which with time reversal keeps every level twofold, so no band's spins are split.", "Coordinates of k are in the reciprocal axes of the conventional cell.", "The remaining notes are on the crystal's structure and ground state.", "The ground state's two gaps alone don't show whether spin–orbit coupling has inverted the bands.", "Without spin–orbit coupling, a narrow gap in r²SCAN+rVV10 of a compound of Sb, Te, Hg or Tl can be too wide as well as too narrow.", "With spin–orbit coupling a gap in r²SCAN+rVV10 is usually too narrow, unless the bands are inverted, so it needn't be nearer the real one than the gap without."], "caution": "Some of these results are doubtful; see the notes after them.", "values": {"r²SCAN_gap_without_the_coupling_eV": 0.31, "r²SCAN_gap_with_the_coupling_eV": 0.07, "valence_top_at": "A", "conduction_bottom_at": "near k = (0, 0, 0.25)", "valence_spin_splitting_meV": 0, "valence_spin_splitting_coefficient_α_eV_Å": 0, "conduction_spin_splitting_meV": 0, "conduction_spin_splitting_coefficient_α_eV_Å": 0}, "structure": {"cell": {"a": 4.316, "c": 24.254}, "sites": [["Sn", "1a", 0, 0, 0], ["Sb", "2d", "1/3", "2/3", 0.1598], ["Sb", "2d", "1/3", "2/3", 0.4191], ["Te", "1b", 0, 0, 0.5], ["Te", "2c", 0, 0, 0.2286], ["Te", "2d", "1/3", "2/3", 0.6505], ["Te", "2d", "1/3", "2/3", 0.9221]], "relaxed_in": "r²SCAN+rVV10", "starting_structure": "a calculated one from the Alexandria database"}, "ground_state": {"method": "r²SCAN+rVV10", "program": "dft", "energy_above_hull_meV_per_atom": 0, "magnetic_order": "none"}, "notes_on_the_results": {"notes": ["In so narrow a gap the coupling may have inverted the bands, which this calculation doesn't check.", "Without the coupling, neither edge is a threefold level that lies clear of the other bands, so no split-off energy is given.", "The remaining notes are on the crystal's structure and ground state.", "Learned potentials relaxed some other structures of this formula and put them higher, and DFT didn't calculate them, so one may still be lower."]}, "run_times": {"this_property": ["r²SCAN single point, 2 runs (12 atoms): 9 s (27 k-points) and 14 s (144 k-points) on 4 vCPUs (AMD EPYC).", "r²SCAN single point with band energies (12 atoms, 98 k-points, bands at 72 k-points): 12 s on 16 vCPUs (AMD EPYC).", "r²SCAN single point with band energies, 2 runs (12 atoms, 98 k-points): 10 s (bands at 3 k-points) and 13 s (bands at 8 k-points) on 4 vCPUs (AMD EPYC).", "r²SCAN+SOC single point with band energies (12 atoms, 98 k-points, with a search for the band edges over many further k-points): 30 s on 16 vCPUs (AMD EPYC).", "Together these used 14 vCPU-minutes."]}}